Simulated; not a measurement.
{"formula": "Fe", "space_group": "Im-3m", "property": "sound speeds, the Debye temperature, and rough estimates of the thermal conductivity", "method": {"name": "Christoffel's equation for sound, starting from the crystal as relaxed in vdW-DF-cx", "program": "VASP 6.6.1", "in_general": "The elastic constants, from strained cells in the ground state's own method, give the speeds and the Debye temperature. Cahill's model gives the conductivity of a glass, and Slack's formula a rough one for the crystal, with no scattering calculated and the anharmonicity guessed from Poisson's ratio. In our test on 51 measured crystals, with r²SCAN's elastic constants, Slack's was typically off by a factor of 2.6, either way. The ground state's own program gives the stresses. Our own scripts fit the elastic constants to them, and apply the published formulas."}, "values": {"longitudinal_sound_speed_of_a_polycrystal_in_km/s": null, "shear_sound_speed_of_a_polycrystal_in_km/s": null, "Debye_mean_of_the_sound_speeds_in_km/s": null, "highest_sound_speed_in_any_direction_in_km/s": null, "lowest_sound_speed_in_any_direction_in_km/s": null, "acoustic_impedance_of_a_polycrystal_in_MRayl": null, "Debye_temperature_from_the_elastic_constants_in_K": null, "least_lattice_thermal_conductivity_at_300_K_by_Cahill's_model_in_W/(m_K)": null, "lattice_thermal_conductivity_at_300_K_by_Slack's_formula_in_W/(m_K)": null}, "structure": {"cell": {"a": 2.795}, "sites": [["Fe", "2a", 0, 0, 0]], "relaxed_in": "vdW-DF-cx", "starting_structure": "a measured one from the Crystallography Open Database"}, "notes_on_the_results": {"notes": ["Sound, from the elastic constants by VASP's vdW-DF-cx: not settled. A strained cell lies 2.0 meV per atom lower than it would if its stress were linear in the strain, so the stresses give no reliable elastic constants. That can happen where a strain lets an open shell's orbitals or spins settle into another state, or where the crystal is near an instability."]}, "run_times": {"this_calculation": ["The learned potential PET-OMat, finite-difference Hessian to precondition DFT's relaxation, 3 runs (1 atom): 1 s each on 4 vCPUs (AMD EPYC), summing to 3 s.", "VASP, vdW-DF-cx relaxation in a fixed cell for the elastic constants, 3 runs (1 atom, 34×34×34 k-mesh, spin-polarised, 1 step): 56 s to 5.3 min each on 16 vCPUs, summing to 10 min.", "Together these used 2.8 vCPU-hours."]}}